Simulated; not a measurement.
{"formula": "YGa2Sb", "space_group": "P4/mmm", "property": "relaxed structure and formation energy", "method": {"name": "r²SCAN", "program": "dft", "known_error": "On compounds other than oxides and halides in our tests, it missed measured formation enthalpies by 0.06 eV per atom and volumes by 1.6% on average. Its competing phases and elements may have used any of our builds. Put on one zero, their energies agreed within 0.13 meV per atom in nine of ten, but about one magnetic run in fifty ended in another state."}, "notes": ["A learned potential took the relaxation's first steps, and DFT finished it. No distortion of lower symmetry was looked for, except any that an order of spins or orbitals brings, so the crystal may be unstable against one.", "The values with spin–orbit coupling rest on a further run, with no atom moved. All the others leave it out.", "The hull is built from a list of measured and predicted phases of these elements, in the same method. Most of those were relaxed by a learned potential and then loosely by DFT, which in a few left the potential's cell as it was.", "In our tests the cohesive energies of 22 transition metals missed by 0.4 eV per atom on average, and a compound carries its elements' errors in proportion.", "The states at the Fermi level are averaged over about 0.1 eV.", "The formation energy is relative to hcp Y (ferromagnetic in r²SCAN, unlike the real metal; the moments lower that metal by about 40 meV per Y atom), α-Ga and rhombohedral Sb.", "Our list of phases has no other structure of this formula, so none was compared."], "values": {"formation_energy_eV_per_atom": -0.514, "energy_above_hull_meV_per_atom": 192, "cohesive_energy_eV_per_atom": 3.6, "band_gap_eV": 0.0, "states_at_fermi_level_per_eV_per_atom": 0.28, "unenhanced_sommerfeld_coefficient_mJ_per_K2_per_mol_of_atoms": 0.66, "density_g_per_cm3": 6.62, "volume_Å3_per_atom": 21.96, "magnetic_order": "none", "formation_energy_with_spin_orbit_eV_per_atom": -0.513, "band_gap_with_spin_orbit_eV": 0.0, "states_at_fermi_level_with_spin_orbit_per_eV_per_atom": 0.27, "dimensions_of_bonding": 3, "is_polar": false, "nearest_neighbours_Å": {"Ga–Sb": 3.12, "Y–Ga": 3.12}, "neighbours": {"Y": "8 Ga at 3.12 Å and 4 Sb at 3.19 Å [cuboctahedron]", "Ga": "4 Y at 3.12 Å, 4 Sb at 3.12 Å and 4 Ga at 3.19 Å [cuboctahedron]", "Sb": "8 Ga at 3.12 Å and 4 Y at 3.19 Å [cuboctahedron]"}, "lowest_mixture_of_other_formulas": [{"formula": "YGa6", "space_group": "P4/nbm", "share_of_atoms": 0.5, "formation_energy_eV_per_atom": -0.345, "structure_is_from": "the Materials Project"}, {"formula": "YSb", "space_group": "Fm-3m", "share_of_atoms": 0.357, "formation_energy_eV_per_atom": -1.399, "structure_is_from": "the Materials Project"}, {"formula": "GaSb", "space_group": "F-43m", "share_of_atoms": 0.143, "formation_energy_eV_per_atom": -0.235, "structure_is_from": "the Materials Project"}], "energy_above_that_mixture_meV_per_atom": 192}, "structure": {"cell": {"a": 4.505, "c": 4.329}, "sites": [["Y", "1a", 0, 0, 0], ["Ga", "2e", 0, 0.5, 0.5], ["Sb", "1c", 0.5, 0.5, 0]], "relaxed_in": "r²SCAN", "before_relaxation": {"source": "a calculated one from the Alexandria database", "space_group": "P4/mmm", "cell": {"a": 4.544, "c": 4.345}, "sites": [["Y", "1a", 0, 0, 0], ["Ga", "2e", 0, 0.5, 0.5], ["Sb", "1c", 0.5, 0.5, 0]]}}, "notes_on_the_results": {"notes": ["No moments survive from a start with parallel spins."]}, "run_times": {"relaxation_and_ground_state": ["The learned potential PET-MAD, first guess at the structure, which DFT may not use (4 atoms): 8 s on 4 vCPUs (Intel Xeon).", "r²SCAN single point, 3 runs (4 atoms): from 5 s (360 k-points, light settings) to 7 s (360 k-points, spin-polarised, light settings) on 4 vCPUs (AMD EPYC), summing to 19 s.", "r²SCAN relaxation (4 atoms, 384 k-points, 5 steps): 9 s on 4 vCPUs (AMD EPYC).", "r²SCAN relaxation (4 atoms, 2,420 k-points, 4 steps): 11 s on 16 vCPUs (AMD EPYC).", "r²SCAN single point with band energies (4 atoms, 490 k-points, bands at 224 k-points): 8 s on 4 vCPUs (AMD EPYC).", "r²SCAN single point with density of states (4 atoms, 1,458 k-points): 14 s on 4 vCPUs (AMD EPYC).", "r²SCAN+SOC single point with density of states (4 atoms, 1,458 k-points): 15 s on 16 vCPUs (AMD EPYC).", "Together these used 11 vCPU-minutes."]}}